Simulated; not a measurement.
{"defect": "In in place of Si", "passivant": "H", "place": "3.4 Å into the Si from interface 1, Si(001) under SiO₂", "stack": "SiO₂ on Si(001) (model 3)", "series": ["H beside an impurity on one Si site of Si (at Si85) in a stack of SiO₂ on Si(001) (model 3), by the impurity"], "model": "The clean cell has 208 atoms and is 10.9 × 10.9 Å in the plane. It repeats 18 Å of Si and 12 Å of amorphous SiO₂, with no vacuum. In the plane the Si has r²SCAN's lattice constant (a = 5.444 Å). The film is one small, fully bonded network of about 2.2 g/cm³, which stands in for the glass. The channel's atoms with one, two and three bonds to O number 2, 5 and 2 at interface 1, and 2, 5 and 0 at interface 2. The cell is one of 48 networks that were annealed by switching bonds under a model of springs, with six H atoms on chosen sorts of site. The learned potential PET-MAD relaxed the lowest, and r²SCAN chose among eight for a low energy, a clean gap, a small field in the channel and a usual density. The cell was aged until 47 anneals and pushes with PET-MAD proposed nothing that r²SCAN put 0.01 eV lower. r²SCAN then relaxed its atoms and its period. A real interface has many local structures, and this is only one. The disorder of so small a cell leaves a built-in field of about 0.5 V/nm in the film, in HSE06, which shifts its levels with depth.", "method": "Plane-wave PAW DFT in our DFT code, with waves that fade out about a cutoff of 510 eV and end at 561, the one k-point (¼, ¼, ¼) and 0.01 eV of Gaussian smearing. The meta-GGA r²SCAN and the screened hybrid HSE06 each relaxed all the atoms, at a fixed lattice. The learned potential PET-MAD, which knows no charge, relaxed 46 starts of the bare defect and 78 with the passivant, and proposed their forms. Rough neutral single points, and then the relaxed states' orbitals, suggested which charges could be stable with the Fermi level between about -0.2 and 1.4 eV on HSE06's scale below. No charge past ±4 was tried, nor past ±2 in a cell that differs from the clean one only by an O atom or an added H. r²SCAN relaxed the likeliest forms, and any that were built by rule, with the charge +1, 0 or −1 when bare and +2, +1, 0, −1 or −2 with the passivant. In each charge that the bare defect or the passivated one held, it also relaxed any new form among the lowest two that another learned potential found from those forms and 32 or more distortions. For the bare and the passivated defect that search had two rounds, whose starts and forms are counted together, repeats included. The second had more and other distortions, and handed up to twice as many forms to r²SCAN. HSE06 relaxed the lowest of them, and further starts. Each charge's lowest state was then solved again with a free spin and a search for lower electronic states. A charge counts only if it stays at the defect, and its periodic images are removed by this study's own solution of Komsa and Pasquarello's model for layered dielectrics. The single points are only of the charges that HSE06 holds. So small a cell can't show a shallow level. A layer's band edges are calculated apart, in the same functional on a k-mesh, and lined up by the potential at its inner atoms. They are the bulk material's, and lack a thin layer's confinement, though a monolayer's are those of the lone sheet. A crystal's have r²SCAN's shift from spin–orbit coupling, which nothing else has, and a glass's lie in the tails of its bands. No energy has vibrations or temperature.", "known_errors": "Against 10 measured activation energies of H₂'s reaction with dangling bonds and of the H's loss, with zero-point terms, HSE06 was 0.35 eV off on average (16% of their size). That missed our marks, but beat predicting no change between like cases. The others' mean misses were: HISS 0.36 eV (17%), r²SCAN 0.39 eV (18%). At the Si and Ge of a channel, its barriers counted from H₂ in the gas were on average 0.33 eV too low (21%), and its energies to free an H atom 0.48 eV too high (18%). Some of the measured barriers count from H₂ dissolved in the oxide, which could move that first error by 0.1 eV (6%) either way. Those are all in Si, SiGe, SiC or SiO₂, and no other material's, passivant's or step's energy was checked. r²SCAN's anharmonic X–H stretches were on average 2.6% from 12 measured ones, some of them on free surfaces. That failed our check, as it did no better between like cases than predicting no change. Against 10 measured levels of dangling bonds at Si and SiC under SiO₂, HSE06 was 0.58 eV off on average (28% of the gap). That failed our check, as it did no better between like cases than predicting no change. On Si its +1/0 levels were on average 0.31 eV too low (28%), and its 0/−1 levels 0.13 eV too high (12%). On SiC those of a C adatom over a second-layer C, which may not be the measured centre, were 2.01 eV too high (62%). Against 46 measured levels of main-group defects in bulk crystals, placed in the middle of such stacks' channels, HSE06 gave a value for 43, and was 0.13 eV off on average (7% of the gap). That missed our marks, but beat predicting no change between like cases. Against 24 measured levels of transition metals placed likewise, HSE06 was 0.18 eV off on average (13% of the gap). That passed our check. Against 9 measured levels in insulators, which are less surely assigned, HSE06 gave a value for 7, and was 0.54 eV off on average (8% of the insulator's calculated gap), mostly too low. That missed our marks, but beat predicting no change between like cases. Against 36 measured valence offsets at insulators, HSE06 was 0.73 eV off on average (36% of their size), mostly too low. That missed our marks, but beat predicting no change between like cases. HSE06's isotropic hyperfine couplings were a median of 22% from 9 measured ones. That missed our marks, but beat predicting no change between like cases. This stack's HSE06 barrier for holes from Si into amorphous SiO₂, as a mean over its interfaces, is 0.69 eV (15%) under the median of 4 laboratories' measurements. This stack's HSE06 barrier for electrons from the valence edge of Si into amorphous SiO₂, as a mean over its interfaces, is 0.55 eV (13%) under the median of 2 laboratories' measurements. A 4×4 k-mesh moved r²SCAN's formation energies of seven defects by up to 0.03 eV (about 1%) in a stack on Si that is 12 Å wide, and a Si vacancy's by 0.18 eV (about 5%) in one of 11 Å. The search for forms had one round unless the method says two, and it can miss a lower one, above all in a glass. After one round, a harder search put some charge over 0.1 eV lower in r²SCAN in 18 of 70 random defects, by 0.55 eV on average (19% of those formation energies) and up to 1.3. After two, a third round did so in 8 of 50 others, by 0.47 eV on average (23% of those formation energies) and up to 1.0. A state with fewer than two unpaired electrons had our DFT code's light search for lower electronic states, and its standard one lowered none of 180 such states. In 139 defects, VASP's r²SCAN levels on the same structures differed by 0.02 eV on average (0.8% of the first layer's HSE06 gap). In 73 cases drawn at random, a wider search from another seed found a passivated form over 0.1 eV lower in r²SCAN for 21, by up to 3.44 eV (74% of its binding energy). In 69 cases, VASP's r²SCAN binding energy on the same structures differed by 0.03 eV on average (0.5%).", "notes": ["In HSE06's charge −1 and −2 the passivant isn't bonded to In209, as it is in the rest. A level between the two sorts moves the passivant, which may have a barrier.", "The lone interstitial: In HSE06's charge +1 it brings the new bonds Si55–H209 and Si64–H209. In HSE06's charge −1 it brings the new bond Si64–H209.", "Bare: In HSE06's charge 0 the unpaired carrier is diffuse, with 57% of its spin near the defect and at most 15% on any atom, and the level 0/−1 lies near or past a band edge. So that may be a shallow state which this small cell confines, and whose depth it can't give.", "With the passivant: In HSE06's charge −1 and −2 the defect's rebonding has left Si81 short of a bond, about 5 Å away and 3.7 Å into the Si from interface 1, Si(001) under SiO₂. In charge −1 an unpaired electron is centred there. A carrier on such an atom counts as staying at the defect, but the place given and the model of the images don't follow it there. ", "With the passivant: In charge −1 it lies 2.0 Å into the Si from interface 1, Si(001) under SiO₂.", "With the passivant: In charge −2 it lies 2.0 Å into the Si from interface 1, Si(001) under SiO₂.", "With the passivant: At a level outside the gap of Si, one of the two charges would in time give its carrier to those bands. It stays at the defect here, since this thin cell's gap is wider or its own atoms hold it."], "conventions": "Edges, levels and orbitals count from each functional's own valence edge of Si, where that layer comes nearest to the bare defect, though a lone interstitial inside that layer counts from the edge at its own place. A built-in field makes that edge vary with depth, which moves any energy that changes the charge. A binding energy is what it takes to remove the passivant, and a reaction energy is negative where passivation gives energy off. An energy at an edge or at mid-gap has the Fermi level there in Si, and each defect in its lowest held charge. Atoms keep their numbers in the clean stack, added ones follow those, and z runs across the layers. Each near atom is at its periodic image nearest the defect, so a bond may cross the cell's edge. An IAO charge is an atom's charge in our DFT code's intrinsic atomic orbitals.", "band_edges_eV": {"HSE06": {"Si": {"valence": 0.0, "conduction": 1.13}, "amorphous SiO₂": {"valence": -3.42, "conduction": 4.05}}, "HISS": {"Si": {"valence": 0.0, "conduction": 1.41}, "amorphous SiO₂": {"valence": -3.92, "conduction": 4.62}}, "TASK": {"Si": {"valence": 0.0, "conduction": 1.0}, "amorphous SiO₂": {"valence": -3.23, "conduction": 5.27}}, "r²SCAN": {"Si": {"valence": 0.0, "conduction": 0.76}, "amorphous SiO₂": {"valence": -2.84, "conduction": 3.52}}, "G₀W₀ from HSE06, in the bulk crystal, on HSE06's scale, with no like correction to the defect's levels": {"known_error": "G₀W₀'s edges aren't shown to be better than the hybrids'. It has no vertex terms or vibrations, its gap of Si is 1.41 eV, or 26% over the 1.12 measured at room temperature, and a start from r²SCAN made seven crystals' gaps 6 to 15% narrower.", "Si": {"valence": -0.55, "conduction": 0.86}}}, "binding_energy_eV": {"against a free H atom": {"with both in charge 0": {"HSE06": 2.51, "HISS": 2.68}, "with both in charge −1": {"HSE06": 0.83, "HISS": 0.83, "r²SCAN": 1.02}, "at the valence edge": {"HSE06": 2.51, "HISS": 2.68, "r²SCAN": 2.44}, "at mid-gap": {"HSE06": 2.05, "HISS": 2.16, "r²SCAN": 2.06}, "at the conduction edge": {"HSE06": 1.49, "HISS": 1.46, "r²SCAN": 1.68}}, "against interstitial H, as found at one place 8.3 Å into the Si": {"at the valence edge, where HSE06 gives that the charge +1": {"HSE06": 1.13, "r²SCAN": 1.18}, "at mid-gap, where HSE06 gives that the charge +1": {"HSE06": 1.23, "r²SCAN": 1.18}, "at the conduction edge, where HSE06 gives that the charge −1": {"HSE06": 0.49, "r²SCAN": 0.74}}}, "reaction_energy_at_mid-gap_eV": {"exchanging atoms with H₂ molecules": {"HSE06": 0.21, "HISS": 0.1, "r²SCAN": 0.27}}, "effect on the gap of Si": {"bare, it has a level in the gap that may be shallow, as in HSE06 its carrier is diffuse; with the passivant, it is neutral across the gap": ["HSE06", "HISS"], "bare, it has the charge −1 across the gap, as a fixed charge or an ionised acceptor; with the passivant, it is neutral across the gap": ["TASK", "r²SCAN"]}, "lowest_held_charges_as_the_Fermi_level_rises_through_that_gap": {"bare": {"HSE06": ["0", "−1"], "HISS": ["0", "−1"], "TASK": ["−1"], "r²SCAN": ["−1"]}, "passivated": {"HSE06": ["0"], "HISS": ["0"], "TASK": ["0"], "r²SCAN": ["0"]}}, "charge_transition_levels_eV": {"bare": {"0/−1": {"HSE06": 0.1, "HISS": 0.19}}, "passivated": {"0/−1, which are never the lowest together in HSE06": {"HSE06": 1.78, "HISS": 2.03, "TASK": 1.6, "r²SCAN": 1.42}, "0/−2": {"HSE06": 1.44, "HISS": 1.74, "TASK": 1.27, "r²SCAN": 1.14}, "−1/−2, which are never the lowest together in HSE06": {"HSE06": 1.09, "HISS": 1.44, "TASK": 0.94, "r²SCAN": 0.87}}}, "agreement_of_the_functionals": {"spread_of_the_binding_energy_at_mid-gap": "0.11 eV, or 5% of HSE06's binding energy", "all_give_the_reaction_with_the_elements_one_sign": true}, "bare_at_mid-gap_in_HSE06": [{"charge": "−1", "net_spin_moment_mu_B": 0, "atoms": [{"atom": "In209", "bonds_angstrom": {"Si94": 2.523, "Si80": 2.531, "Si95": 2.544, "Si77": 2.556}, "bond_angles_degrees": [104.2, 105.1, 106.2, 106.3, 116.0, 117.9], "iao_charge": -0.09}], "new_bonds_angstrom": {"Si77–In209": 2.56, "Si80–In209": 2.53, "Si94–In209": 2.52, "Si95–In209": 2.54}, "largest_move_of_a_host_atom_angstrom": {"within 5 Å": 0.2, "beyond": 0.15}, "included_correction_for_periodic_images_eV": 0.05}], "passivated_in_HSE06": [{"charge": "0", "net_spin_moment_mu_B": 0, "atoms": [{"atom": "In209", "bonds_angstrom": {"H210": 1.996, "Si77": 2.498, "Si80": 2.5, "Si94": 2.505}, "bond_angles_degrees": [88.6, 94.0, 113.2, 116.3, 116.3, 124.1], "iao_charge": 0.13}, {"atom": "H210", "bonds_angstrom": {"Si95": 1.51, "In209": 1.996}, "bond_angles_degrees": [136.4], "iao_charge": -0.1}], "new_bonds_angstrom": {"Si77–In209": 2.5, "Si80–In209": 2.5, "Si94–In209": 2.5, "Si95–H210": 1.51, "In209–H210": 2.0}, "largest_move_of_a_host_atom_angstrom": {"within 5 Å": 0.45, "beyond": 0.19}, "included_correction_for_periodic_images_eV": 0.0, "near_atoms_angstrom": {"In209": [0.2, -0.62, -0.75], "H210": [-0.2, 0.62, 0.75], "Si95": [-1.32, 1.57, 1.11], "Si94": [1.62, -1.96, 0.82], "Si80": [1.5, 1.08, -2.05], "Si77": [-1.53, -1.9, -2.02], "Si98": [-2.76, 0.13, 2.11], "Si84": [-2.62, 2.41, -0.66], "Si88": [2.75, 2.3, -0.51], "Si103": [0.02, 2.83, 2.57], "O203": [-1.92, -0.54, 3.33], "Si96": [1.34, 3.69, 0.8], "O152": [0.61, 0.01, 4.06], "Si82": [-2.75, -3.15, -0.48], "Si123": [-0.6, -1.09, 4.07], "Si86": [2.74, -3.24, -0.76], "Si70": [2.8, -0.4, -3.33], "Si69": [-0.05, -3.16, -3.35], "Si125": [1.07, 1.55, 4.34]}}, {"charge": "−1", "net_spin_moment_mu_B": 1, "atoms": [{"atom": "In209", "bonds_angstrom": {"Si94": 2.518, "Si80": 2.53, "Si95": 2.54, "Si77": 2.551}, "bond_angles_degrees": [104.5, 105.6, 106.6, 106.6, 114.7, 117.9], "iao_charge": -0.09}, {"atom": "H210", "bonds_angstrom": {"Si90": 1.491}, "iao_charge": -0.14}, {"atom": "Si81", "bonds_angstrom": {"Si91": 2.32, "Si76": 2.324, "Si73": 2.342}, "bond_angles_degrees": [110.7, 110.8, 115.0], "iao_charge": -0.06, "iao_charge_in_the_clean_stack": -0.06}, {"atom": "Si90", "bonds_angstrom": {"H210": 1.491, "O108": 1.66, "Si98": 2.321, "Si82": 2.432}, "bond_angles_degrees": [93.4, 93.6, 100.2, 102.8, 125.4, 134.6], "iao_charge": 0.58, "iao_charge_in_the_clean_stack": 0.47}], "new_bonds_angstrom": {"Si77–In209": 2.55, "Si80–In209": 2.53, "Si90–H210": 1.49, "Si94–In209": 2.52, "Si95–In209": 2.54}, "broken_bonds_angstrom": {"Si81–Si90": 3.59}, "largest_move_of_a_host_atom_angstrom": {"within 5 Å": 1.08, "beyond": 0.14}, "hirshfeld_spins": {"Si81": 0.48}, "hyperfine_couplings_MHz": [{"atom": "Si81", "isotope": "Si-29", "isotropic": -235.7, "principal_values": [-362.7, -172.3, -172.2]}, {"atom": "Si67", "isotope": "Si-29", "isotropic": -31.3, "principal_values": [-40.9, -27.1, -25.9]}, {"atom": "Si90", "isotope": "Si-29", "isotropic": -34.7, "principal_values": [-38.2, -33.8, -32.0]}, {"atom": "H210", "isotope": "H-1", "isotropic": 23.3, "principal_values": [22.2, 23.3, 24.3]}], "included_correction_for_periodic_images_eV": 0.04}, {"charge": "−2", "net_spin_moment_mu_B": 0, "atoms": [{"atom": "In209", "bonds_angstrom": {"Si94": 2.521, "Si80": 2.534, "Si95": 2.541, "Si77": 2.554}, "bond_angles_degrees": [104.3, 105.8, 106.6, 106.8, 113.9, 118.5], "iao_charge": -0.1}, {"atom": "H210", "bonds_angstrom": {"Si90": 1.513}, "iao_charge": -0.18}, {"atom": "Si81", "bonds_angstrom": {"Si91": 2.339, "Si76": 2.349, "Si73": 2.376}, "bond_angles_degrees": [101.6, 102.3, 104.5], "iao_charge": -0.29, "iao_charge_in_the_clean_stack": -0.06}, {"atom": "Si90", "bonds_angstrom": {"H210": 1.513, "O108": 1.674, "Si98": 2.307, "Si82": 2.39}, "bond_angles_degrees": [90.8, 93.0, 96.2, 100.4, 127.3, 137.1], "iao_charge": 0.56, "iao_charge_in_the_clean_stack": 0.47}], "new_bonds_angstrom": {"Si77–In209": 2.55, "Si80–In209": 2.53, "Si90–H210": 1.51, "Si94–In209": 2.52, "Si95–In209": 2.54}, "broken_bonds_angstrom": {"Si81–Si90": 3.12}, "largest_move_of_a_host_atom_angstrom": {"within 5 Å": 0.97, "beyond": 0.08}, "included_correction_for_periodic_images_eV": 0.13}], "hydrogen's_vibrations_in_r²SCAN": {"charge": "0", "harmonic_modes_of_its_H_with_all_other_atoms_held_per_cm": [428, 784, 2064], "their_zero_point_energy_eV": {"H": 0.203, "D": 0.144}}, "higher_forms_with_the_passivant": {"charge 0": {"r²SCAN": [{"eV_higher": 0.04, "net_spin_moment_mu_B": 0, "new_bonds_angstrom": {"Si77–In209": 2.52, "Si80–In209": 2.5, "Si94–H210": 1.51, "Si95–In209": 2.54, "In209–H210": 1.97}}, {"eV_higher": 0.1, "net_spin_moment_mu_B": 0, "new_bonds_angstrom": {"Si77–H210": 1.5, "Si80–In209": 2.52, "Si94–In209": 2.49, "Si95–In209": 2.5, "In209–H210": 1.93}}, {"eV_higher": 1.18, "net_spin_moment_mu_B": 0, "new_bonds_angstrom": {"Si77–In209": 2.56, "Si80–In209": 2.56, "Si90–O107": 1.8, "Si90–H210": 1.52, "Si94–In209": 2.53, "Si95–In209": 2.55, "Si98–O108": 1.72}, "broken_bonds_angstrom": {"Si90–Si98": 3.27, "Si90–O108": 2.89}}, {"eV_higher": 1.22, "net_spin_moment_mu_B": 0, "new_bonds_angstrom": {"Si77–In209": 2.55, "Si80–In209": 2.53, "Si90–H210": 1.48, "Si94–In209": 2.52, "Si95–In209": 2.54}, "broken_bonds_angstrom": {"Si81–Si90": 3.92}}]}, "charge −1": {"r²SCAN": [{"eV_higher": 0.41, "net_spin_moment_mu_B": 1, "new_bonds_angstrom": {"Si77–In209": 2.59, "Si80–In209": 2.64, "Si94–In209": 2.53, "Si95–In209": 2.56, "In209–H210": 1.96}}]}}, "charges_tried_and_not_held_with_the_passivant": {"r²SCAN": {"+2": "a hole lay in the stack's own filled states, wholly or in part", "+1": "a hole lay in the stack's own filled states, wholly or in part"}}, "run_times": ["r²SCAN relaxation in our DFT code, 31 runs (208 to 209 atoms): 37 to 818 s each on 16 vCPUs (AMD EPYC, Intel Xeon).", "search of the defect's forms with the learned potential PET-MAD, 6 runs (208 to 209 atoms): 190 to 365 s each on 16 vCPUs (AMD EPYC, Intel Xeon).", "r²SCAN single point with a search for lower states in our DFT code, 4 runs (208 to 209 atoms): 67 to 288 s each on 16 vCPUs (AMD EPYC, Intel Xeon).", "r²SCAN rough single points on the proposed forms in our DFT code, 16 runs (208 to 209 atoms): 41 to 121 s each on 16 vCPUs (AMD EPYC, AMD EPYC 9755, Intel Xeon, Intel Xeon 6975P-C).", "r²SCAN relaxation in our DFT code, 42 runs (208 to 209 atoms): 10 to 20 s each on one H100.", "relaxations with a learned potential, and not DFT, 14 runs (208 to 209 atoms): 4 to 12 s each on one shared H100.", "r²SCAN single point with a search for lower states in our DFT code, 5 runs (208 to 209 atoms): 10 to 12 s each on one H100.", "HSE06 relaxation in our DFT code (208 atoms): 17 s on one H200.", "HSE06 single point with a search for lower states in our DFT code (208 atoms): 27 s on one H200.", "HSE06 relaxation in our DFT code, 7 runs (208 to 209 atoms): 13 to 23 s each on one H100.", "HSE06 single point with a search for lower states in our DFT code, 6 runs (208 to 209 atoms): 26 to 53 s each on one H100.", "HISS single point with a search for lower states in our DFT code, 5 runs (208 to 209 atoms): 41 to 43 s each on one H100.", "HISS single point with a search for lower states in our DFT code (208 atoms): 50 s on one H200.", "TASK single point with a search for lower states in our DFT code, 5 runs (208 to 209 atoms): 10 to 12 s each on one H100.", "TASK single point with a search for lower states in our DFT code (208 atoms): 72 s on 16 vCPUs (AMD EPYC).", "r²SCAN displacements of hydrogen in our DFT code (209 atoms): 183 s on 16 vCPUs (AMD EPYC 9755).", "HSE06 relaxation in our DFT code, 4 runs (209 atoms): 317 to 896 s each on 16 vCPUs (Intel Xeon, Intel Xeon 6975P-C, Intel Xeon Platinum 8488C).", "HSE06 single point with a search for lower states in our DFT code, 3 runs (209 atoms): 700 to 925 s each on 16 vCPUs (AMD EPYC)."]}